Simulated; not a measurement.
{"formula": "KFeP2S7", "space_group": "C2", "property": "refractive index and optical absorption", "method": {"name": "r²SCAN by independent particles, moved to HSE06's gap, without excitons, local fields, phonons or spin–orbit coupling", "program": "dft", "known_error": "We have no test on magnets, and in our tests on 54 other crystals with direct gaps over 1.2 eV, it missed the refractive index measured below the gap by 3% on average."}, "notes": ["HSE06 can open a false gap in a magnetic chalcogenide, pnictide or intermetallic compound of V, Cr, Fe, Co or Ni that is really a metal, or make a real gap far too wide: in one of our tests three times the measured one.", "The onsets share the error of HSE06's gap. In our tests on 44 magnetic insulators of 3d metals, HSE06 missed the measured gap, mostly an edge of absorption, by 0.7 eV on average, and was usually too wide.", "The remaining notes are on the crystal's structure and ground state.", "r²SCAN can choose the wrong magnetic order, or give one to a crystal that really has none."], "caution": "Some of these results are doubtful; see the notes after them.", "values": {"refractive_index_at_long_wavelengths": 2.29, "electronic_permittivity": 5.22, "refractive_index_at_589_nm": 2.54, "refractive_index_at_589_nm_by_polarisation": {"nearly perpendicular to the ab plane": 2.3, "along b": 2.59, "at 7° from a": 2.71}, "birefringence_at_long_wavelengths": 0.223, "birefringence_at_589_nm": 0.41, "abbe_number": null, "onset_of_direct_absorption_at_1_per_μm_eV": 2.24, "onset_above_band_gap_eV": 0.12, "onset_of_direct_absorption_at_10_per_μm_eV": 2.59, "direct_absorption_at_589_nm_per_μm": 0, "efficiency_of_an_ideal_solar_cell_0.5_μm_thick_by_direct_absorption_percent": 16.5}, "structure": {"cell": {"a": 8.608, "b": 9.766, "c": 6.411, "beta": 97.9}, "sites": [["K", "2a", 0, 0, 0], ["Fe", "2b", 0, 0.6014, 0.5], ["P", "4c", 0.201, 0.2537, 0.5788], ["S", "2b", 0, 0.124, 0.5], ["S", "4c", 0.145, 0.4241, 0.7282], ["S", "4c", 0.1615, 0.6299, 0.2198], ["S", "4c", 0.1896, 0.7725, 0.6779]], "relaxed_in": "r²SCAN", "starting_structure": "a calculated one from the Alexandria database"}, "ground_state": {"method": "r²SCAN", "program": "dft", "energy_above_hull_meV_per_atom": 0, "magnetic_order": "antiferromagnetic"}, "notes_on_the_results": {"notes": ["Every transition is moved up by 1.28 eV, which makes the least direct gap 2.20 eV, as in HSE06. The band gap in HSE06 is 2.12 eV, and without phonons nothing is absorbed between the two.", "The transition across r²SCAN's least direct gap is weak: its Kane energy 2|p|²/m is 0.02 eV, as a mean over polarisations. No transition at that point up to 3.0 eV higher has a mean Kane energy of 1 eV.", "Some polarisation reaches 1 per μm at 2.22 eV, and at 2.31 eV all of them do, a spread of 0.10 eV. The first polarisation lies at 5° from a and the last nearly perpendicular to the ab plane, 88° apart.", "Up to 9 eV, the mean ε₂, smoothed by 0.1 eV, has 5 peaks, of which the lowest in energy and the most prominent are 1.7 at 2.6 eV, 3.9 at 3.2 eV, 4.3 at 5.8 eV and 4.7 at 6.9 eV.", "The mean index rises by 0.1689 from 656 to 486 nm, for an Abbe number of 9.1, which doesn't count, since the crystal absorbs at or near those wavelengths.", "Sunlight (AM1.5G) offers 12.1 mA/cm² above the band gap of 2.12 eV, of which a film 500 nm thick on a mirror, with no reflection at its front, absorbs 9.9 by direct transitions. With only the radiative loss of a perfect absorber with that gap, a film's efficiency would be 16.5%. That is as uncertain as the absorption near the edge.", "The shift exceeds the gap that it corrects, so the strength of the absorption near the edge is uncertain. Where that absorption is strong, the index is uncertain too, even at long wavelengths. In a magnet one shift for all transitions is crude, and those within an ion's own shell, which colour many such crystals, are missing.", "The remaining notes are on the crystal's structure and ground state.", "Without a U, the gap in r²SCAN of a compound with moments on an open d shell can be several times too narrow."]}, "run_times": {"this_property": ["HSE06 single point with band energies (22 atoms, 16 k-points, bands at 4 k-points, spin-polarised): 50 s on 16 vCPUs (AMD EPYC).", "r²SCAN single point with independent-particle optics (22 atoms, 75 k-points, 185 bands, k·p interpolation between the k-points, spin-polarised): 2.6 min on 16 vCPUs (Intel Xeon).", "r²SCAN single point with independent-particle optics (22 atoms, 75 k-points, 1 k-point for the optics, 43 empty bands, spin-polarised): 32 s on 16 vCPUs (AMD EPYC).", "Together these used 63 vCPU-minutes."]}}